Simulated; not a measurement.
{"title": "HF breaking the last Ge–O back bond of (*O)GeF₃, on α-cristobalite SiO₂(101) with 4.9 single silanols per nm² (after 2 HF)", "sort": "cleavage of the last back bond", "process": "chemical etching, by neutral molecules or atoms in a vacuum, with no ions, light or solvent", "equation": "(*O)GeF₃ + HF(g) → *OH + GeF₄(g)", "notation": "A star marks an atom that is bound to the rest of the solid, a dot a dangling bond, and (g) one molecule or atom in the gas.", "surface": "α-cristobalite SiO₂(101) with 4.9 single silanols per nm². Ge took the place of the reacting Si atom. On the reacting Ge atom, F took the place of OH. The surface had already been through (*O)₃GeF + HF(g) → (*O)₂GeF₂ + *OH. Then came (*O)₂GeF₂ + HF(g) → (*O)GeF₃ + *OH. Each earlier step gave the lowest such product that a search found, whatever its barrier. The reacting atom also has a dative bond to *OH, which the step's equation leaves out.", "molecules": ["HF, hydrogen fluoride"], "series": [{"series": "A molecule breaks one of a surface atom's bonds (the proton's relay: none; the surface: α-cristobalite SiO₂(101) with 4.9 single silanols per nm²; the site: 1; the bond: to *O (a back bond); the atom's end groups: F₃; the atom's bonds to the solid: 1; the earlier steps: 2 × HF; the reacting element: Ge)", "what_changes": "the etchant", "here": "HF"}, {"series": "A molecule breaks one of a surface atom's bonds (the etchant: HF; the surface: α-cristobalite SiO₂(101) with 4.9 single silanols per nm²; the site: 1; the bond: to *O (a back bond); the atom's end groups: F₃; the atom's bonds to the solid: 1; the earlier steps: 2 × HF; the reacting element: Ge)", "what_changes": "the proton's relay", "here": "none"}, {"series": "A molecule breaks one of a surface atom's bonds (the etchant: HF; the proton's relay: none; the surface: α-cristobalite SiO₂(101) with 4.9 single silanols per nm²; the site: 1; the bond: to *O (a back bond); the atom's end groups: F₃; the atom's bonds to the solid: 1; the earlier steps: 2 × HF)", "what_changes": "the reacting element", "here": "Ge"}, {"series": "A molecule breaks one of a surface atom's bonds (the etchant: HF; the proton's relay: none; the surface: α-cristobalite SiO₂(101) with 4.9 single silanols per nm²; the site: 1; the atom's end groups at first: F; the reacting element: Ge; the kind of bond: one to the solid; the earlier steps' gas: HF)", "what_changes": "the number of earlier steps on that atom", "here": "2, (*O)GeF₃, bond to *O (a back bond)"}], "method": {"slab": "The slab was cut from the bulk crystal, with two sheets of tetrahedra. Its lowest layers are held at the bulk's places, and their cut bonds are capped with H. Its top was annealed with the learned potential PET-MAD-S 1.6, and r²SCAN+rVV10 then chose among several forms. For this record DFT relaxed all but the 40 held atoms of the slab's 115 (GeSi₃₁H₁₇O₆₃F₃), in a periodic cell of 12.86 by 12.86 Å at 99° (1.63 nm²) that is 25 Å high. The cell's sides and the held atoms' places were set beforehand, with our DFT code, another plane-wave PAW code.", "dft": "Plane-wave PAW DFT in VASP 6.6.1, with a cutoff of 500 eV, the Γ point alone, Gaussian smearing of 0.01 eV and a dipole correction. Each gas is one molecule in a box, at the same cutoff. The PAW datasets are VASP's F_GW_new, Ge_d, H_GW, O_GW_new and Si, whose projectors are applied in real space on slabs. Structures were converged on r²SCAN+rVV10's own forces, to 0.03 eV/Å unless a doubt says otherwise, by our optimiser, in which a learned potential only chooses the next point. Each energy is then a single point from a fresh start, with its total moment held at a whole number. Where a closed shell on a slab had orbitals that polarise easily, or a narrow gap, a start with opposed moments was tried too, and a triplet if that won, if the gap was narrow or, in r²SCAN+rVV10, if one atom had filled and empty levels close together. A molecule with a small gap was tried at other total moments. Other methods began from r²SCAN+rVV10's moments, and on a slab kept an open shell's total. The lowest state is given, and that search can miss a lower one. The values in HSE06-D3(BJ), rev-vdW-DF2 and RPBE are such single points on r²SCAN+rVV10's structures, and not those methods' own minima or saddles. RPBE has no dispersion term, so can put a state that dispersion binds, as it does a large adsorbed molecule, far too high. Short launches in RPBE start each run, seed its spins, and print the charges of r²SCAN+rVV10's orbitals, which they then hold still. Their energies and forces, of which VASP can warn, aren't used. HSE06's exact exchange is on VASP's coarser grid (PRECFOCK = Fast), which by an estimate puts about 1% of such cases off by 0.02 to 0.05 eV, or over 10% of a small value.", "search": "Paths were searched with the potential PET-MAD (PET-MAD-S 1.6, learned from r²SCAN without spin), with D3(BJ) added. From 1 choice of reacting atoms it relaxed 208 poses with the bonds half made, tried to climb from 21 of them to saddles, and drove the bonds from 16 other starts, and found 22 paths, repeats included. 6 of the lowest paths were then tried in DFT. The record gives one that runs downhill from the gas if there is one, and otherwise the lowest, preferring those without side reactions. Each saddle has a negative curvature in DFT, and was followed down on both sides. A lower path, or another reaction altogether, may exist. Any barrier between the gas and the path's start wasn't searched for in DFT. Beside those counts, a second search from 24 new starts, with another learned potential, offered DFT one further path. The lowest product was also sought by a second search, from new starts. Adsorbed forms were then sought again, by 268 relaxations on PET-MAD, this time also keeping those in which a proton passes to a base. DFT relaxed 1 of the new forms, which gave the adsorbed complex. That further search for adsorbed forms also began on O atoms within 5.8 Å of the reacting atom, as it did in only a few like steps. It gave a distant form, in which the gas lies 5.3 Å from the nearest of the surface's reacting atoms.", "zero_point_terms": "They are harmonic, from the vibrations of 11 atoms at and around the reacting bonds, with all the others held. DFT's are from central differences of 0.03 Å, which soften the turning of an X–H, so that a free H₂'s or HF's reads up to about 200i cm⁻¹. "}, "known_errors": ["Where 17 saddles from the same search were set against experiments, mostly for small molecules on silicon and metals, r²SCAN+rVV10's energy from the gas was off by 0.38 eV on average (70% of their mean size), and too low in 16. Against seven measured activation energies of eliminations from silanes, halodisilanes and germanes in the gas, r²SCAN+rVV10 with zero-point terms was off by 0.18 eV on average (8%), and missed our mark on the changes between like reactions (0.28 eV off, or about 100% of their mean size). On those molecules ωB97M-V (7%) and CCSD(T) (5%) met our marks. The highest step of one atom's removal didn't predict the measured activation energies of eight whole etches of Si and SiO₂, and missed our mark. Three of those, all by halogens or their atoms, had a stage for which no path to a stable product was found, and the other five were off by 0.8 eV on average (about 80%). These checks, and any counts of repeated searches, are from calculations in our DFT code, another code. The quickest 26 of 28 steps that were searched afresh in both codes had the same sort of outcome, though in one a search found only a part of the path. Their r²SCAN+rVV10 barriers and other energies differed by a mean 0.018 eV (under 2%), and by at most 0.05 eV but for two reaction energies (0.13 and 0.28 eV), whose searches probably found different products. The other 2 weren't compared.", "In a random 44 steps with a whole barrier, a harder search from another seed moved that by a mean 0.04 eV (3%), and lowered no highest saddle by over 0.05 eV, but in two it found only a barrier 0.3 or 0.5 eV (5 or 48%) higher. Of eight with a partial or stray path, it lowered one by 1.05 eV (75% of those barriers' mean). Of 11 with no barrier, it gave a saddle in one. ", "Energies are electronic ones, extrapolated to no smearing, with no zero-point, thermal or entropy terms and no spin–orbit coupling. They hold for this slab and coverage, and the slab's size wasn't varied for this case.", "A lower adsorbed form may still lie nearby. ", "A surface that earlier steps prepared may not be in its lowest form. "], "doubts": ["Some of these results are doubtful; see the notes after them."], "reacting_bonds": {"mechanism_searched": "The reacting Ge atom gains F, and the O atom from which it parts gains H.", "site_and_mechanism": "directly", "bonds_to_form": ["Ge81–F116", "O78–H117"], "bonds_to_break": ["F116–H117", "Ge81–O78"], "bonds_free_to_break_or_stay": ["Ge81–O98"]}, "outcome": "One saddle was found on the path. After that the new bonds are made, but what leaves had to be dragged off, and fell back when it was let go, so the path's end is no minimum. The step's largest rise is from intermediate 1 to the products apart.", "values": [{"quantity": "barrier", "definition": "The energy of the saddle less that of the adsorbed complex. The path itself starts 0.41 eV above the latter, and no barrier between those two was calculated.", "eV": {"r²SCAN+rVV10": 0.87, "HSE06-D3(BJ)": 1.09, "rev-vdW-DF2": 0.91, "RPBE": 1.16}, "agreement": "The slab's 3 methods with dispersion span 0.22 eV, or 25% of r²SCAN+rVV10's value.", "zero_point_term_to_add_eV": {"r²SCAN+rVV10": -0.07}}, {"quantity": "saddle's energy from the gas", "definition": "The energy of the saddle less that of the reactants apart. It's negative where the saddle lies below the gas's level.", "eV": {"r²SCAN+rVV10": 0.21, "HSE06-D3(BJ)": 0.49, "rev-vdW-DF2": 0.31, "RPBE": 0.87}, "agreement": "The slab's 3 methods with dispersion agree on the sign, and span 0.28 eV, or 133% of r²SCAN+rVV10's value. RPBE, without dispersion, has the same sign as r²SCAN+rVV10.", "zero_point_term_to_add_eV": {"r²SCAN+rVV10": 0.02}}, {"quantity": "largest rise", "definition": "Each method's own largest rise from one state to a later one, between the reactants and the products, among the states that it calculated. In r²SCAN+rVV10 it's from intermediate 1 to the products apart.", "eV": {"r²SCAN+rVV10": 1.01, "HSE06-D3(BJ)": 1.09, "rev-vdW-DF2": 0.91, "RPBE": 1.16}, "agreement": "The slab's 3 methods with dispersion span 0.18 eV, or 18% of r²SCAN+rVV10's value.", "zero_point_term_to_add_eV": {"r²SCAN+rVV10": -0.06}}, {"quantity": "adsorption energy", "definition": "The energy of the adsorbed complex less that of the reactants apart. It's negative where the gas binds, before it reacts. Only places near the reacting sites were searched.", "eV": {"r²SCAN+rVV10": -0.66, "HSE06-D3(BJ)": -0.6, "rev-vdW-DF2": -0.61, "RPBE": -0.29}, "agreement": "The slab's 3 methods with dispersion agree on the sign, and span 0.06 eV, or 9% of r²SCAN+rVV10's value. RPBE, without dispersion, has the same sign as r²SCAN+rVV10.", "zero_point_term_to_add_eV": {"r²SCAN+rVV10": 0.09}}, {"quantity": "reaction energy", "definition": "The energy of the products apart less that of the reactants apart. It's negative where the step releases energy. The surface after was relaxed from this path's end, and may not be in its lowest form.", "eV": {"r²SCAN+rVV10": 0.34, "HSE06-D3(BJ)": 0.27, "rev-vdW-DF2": 0.15, "RPBE": -0.5}, "agreement": "The slab's 3 methods with dispersion agree on the sign, and span 0.19 eV, or 56% of r²SCAN+rVV10's value. RPBE, without dispersion, has the opposite sign to r²SCAN+rVV10.", "zero_point_term_to_add_eV": {"r²SCAN+rVV10": 0.07}}, {"quantity": "reaction energy to the lowest product found", "definition": "The same equation's energy, to the lowest product of a separate search over sites and conformers, which a learned potential proposed and DFT relaxed. No path to that product was calculated. This case's series take this value. Its route or site: directly. In it O78 is bonded to H117 and Si54; O98 is bonded to H102 and Si74; H117 is bonded to O78.", "eV": {"r²SCAN+rVV10": 0.29, "HSE06-D3(BJ)": 0.23, "rev-vdW-DF2": 0.11, "RPBE": -0.51}, "agreement": "The slab's 3 methods with dispersion agree on the sign, and span 0.18 eV, or 62% of r²SCAN+rVV10's value. RPBE, without dispersion, has the opposite sign to r²SCAN+rVV10."}], "rate_constants": {"about": "log₁₀ of rates in s⁻¹ over one saddle at one site, by harmonic transition-state theory. Each takes its method's energies, and r²SCAN+rVV10's quantum vibrations of the atoms that the zero-point terms cover, with those under 50 cm⁻¹ raised to that. The spread is that of the methods with dispersion. It isn't the whole error, since tunnelling, other paths, anharmonic motion and the other atoms' entropy are left out. None is given where a barrier is too low for the theory, or from a molecule that the method binds by under 3kT. They haven't been checked against measurements, and aren't rates of growth or etching.", "tables": [{"of": "From the gas over the saddle. It's for a free site and an ideal gas at 1 Torr, and holds while adsorbed molecules mostly desorb again. None is given where they would mostly fill the site. The products lie above this saddle, so the whole step can be far slower.", "rates": [{"celsius": 25, "log10_per_second": {"r²SCAN+rVV10": -1.5, "HSE06-D3(BJ)": -6.2, "rev-vdW-DF2": -3.1, "RPBE": -12.7}, "spread_in_decades": 4.7}, {"celsius": 250, "log10_per_second": {"r²SCAN+rVV10": -0.1, "HSE06-D3(BJ)": -2.8, "rev-vdW-DF2": -1.0, "RPBE": -6.5}, "spread_in_decades": 2.7}, {"celsius": 600, "log10_per_second": {"r²SCAN+rVV10": 0.7, "HSE06-D3(BJ)": -0.9, "rev-vdW-DF2": 0.1, "RPBE": -3.1}, "spread_in_decades": 1.6}]}, {"of": "From the adsorbed complex over the saddle. The molecule can desorb instead, so this doesn't rank gases by how readily they react. The products lie above this saddle, so the whole step can be far slower.", "rates": [{"celsius": 25, "log10_per_second": {"r²SCAN+rVV10": -1.4, "HSE06-D3(BJ)": -5.1, "rev-vdW-DF2": -2.1, "RPBE": -6.4}, "spread_in_decades": 3.7}, {"celsius": 250, "log10_per_second": {"r²SCAN+rVV10": 4.4, "HSE06-D3(BJ)": 2.3, "rev-vdW-DF2": 4.0, "RPBE": 1.6}, "spread_in_decades": 2.1}, {"celsius": 600, "log10_per_second": {"r²SCAN+rVV10": 7.5, "HSE06-D3(BJ)": 6.2, "rev-vdW-DF2": 7.3, "RPBE": null}, "spread_in_decades": 1.3}]}]}, "notes": ["Where two minima follow each other on the path, the saddle between them wasn't located. They can differ in conformation or in bonding."], "states": {"about": "All of these are r²SCAN+rVV10's, unless a key names another method. An atom's number is its place in the cell, and a bonded neighbour is any atom within about 1.3 times the sum of the covalent radii, which at a saddle can be a mere contact. Energies count from the surface before the step, with any arriving gas far away. An imaginary wavenumber is from DFT's curvature along a direction that the optimiser's model gave, so its size is roughly a lower limit. Stiff vibrations are the harmonic ones above 1300 cm⁻¹, of the atoms around the reacting bonds alone. A slab's gap and edges are those of the whole thin slab at its k-points, surface states and underside included, so they aren't the material's own. Where a molecule has no bound empty level, its LUMO is a state of its box. The dipole is the whole cell's, and is positive where its positive end is on top. Bader's charges are from VASP's smooth valence density, in basins that critic2 found, and in tests lay up to 0.23 e from those of our DFT code (about 6% of Si's, and 10% of H's). ", "in_order": [{"state": "the surface before the step", "is": "a minimum", "lengths_Å": {"Ge81–O78": 1.73, "Ge81–O98": 4.18}, "stiff_vibrations_per_cm": [3838], "bonded_neighbours_Å": {"O78": "Si54 1.61, Ge81 1.73", "Ge81": "F114 1.72, F112 1.73, F111 1.76, O78 1.73, O85 2.04", "O98": "H102 0.96, Si74 1.62"}, "bader_charges_e": {"O78": -1.47, "Ge81": 2.69, "O98": -1.47}, "gap_eV": {"r²SCAN+rVV10": 5.86, "HSE06-D3(BJ)": 7.14}, "band_edges_from_the_vacuum_eV": {"r²SCAN+rVV10": {"highest_filled": -8.26, "lowest_empty": -2.4}, "HSE06-D3(BJ)": {"highest_filled": -9.2, "lowest_empty": -2.06}}, "dipole_e_Å": -0.23, "angles_deg": {"Ge81–O78–Si54": 153}}, {"state": "the arriving gas", "is": "a molecule of HF", "lengths_Å": {"F116–H117": 0.92}, "stiff_vibrations_per_cm": [4055], "bonded_neighbours_Å": {"F116": "H117 0.92", "H117": "F116 0.92"}, "bader_charges_e": {"F116": -0.77, "H117": 0.77}, "homo_lumo_gap_eV": {"r²SCAN+rVV10": 9.72, "HSE06-D3(BJ)": 10.73}}, {"state": "the adsorbed complex", "is": "a minimum off the path, the lowest that was found with the gas whole, which may lie at another site", "energy_eV": -0.66, "lengths_Å": {"F116–H117": 0.97, "H117–O99": 1.55, "F116–H109": 1.79}, "stiff_vibrations_per_cm": [3064, 3807], "bonded_neighbours_Å": {"O99": "H103 0.97, Si75 1.65", "H109": "O106 0.97", "F116": "H117 0.97", "H117": "F116 0.97"}, "bader_charges_e": {"O99": -1.47, "H109": 0.7, "F116": -0.84, "H117": 0.8, "sum over the atoms from the gas": -0.03}, "gap_eV": {"r²SCAN+rVV10": 5.9, "HSE06-D3(BJ)": 7.21}, "dipole_e_Å": -0.42}, {"state": "the path's start", "is": "a minimum", "energy_eV": -0.25, "lengths_Å": {"Ge81–F116": 2.11, "O78–H117": 2.48, "F116–H117": 1.01, "Ge81–O78": 1.77, "Ge81–O98": 3.91}}, {"state": "the saddle", "is": "a saddle", "energy_eV": 0.21, "lengths_Å": {"Ge81–F116": 1.97, "O78–H117": 1.36, "F116–H117": 1.09, "Ge81–O78": 1.89, "Ge81–O98": 4.0}, "angles_deg": {"H117–F116–Ge81": 79, "O78–Ge81–F116": 71, "O98–Ge81–F116": 122, "F116–H117–O78": 134, "Ge81–O78–H117": 77}, "imaginary_wavenumber_per_cm": 598, "stiff_vibrations_per_cm": [1972, 3788], "bonded_neighbours_Å": {"O78": "Si54 1.65, Ge81 1.89", "Ge81": "F114 1.71, F112 1.76, F111 1.77, F116 1.97, O78 1.89, O85 2.07", "O98": "H102 0.96, Si74 1.61", "F116": "H117 1.09, Ge81 1.97", "H117": "F116 1.09"}, "bader_charges_e": {"O78": -1.46, "Ge81": 2.71, "O98": -1.47, "F116": -0.75, "H117": 0.71}, "gap_eV": {"r²SCAN+rVV10": 5.79, "HSE06-D3(BJ)": 7.09}, "dipole_e_Å": -0.45}, {"state": "intermediate 1", "is": "a minimum", "energy_eV": -0.67, "lengths_Å": {"Ge81–F116": 1.75, "O78–H117": 0.98, "F116–H117": 2.31, "Ge81–O78": 2.1, "Ge81–O98": 4.22}, "stiff_vibrations_per_cm": [3501, 3783], "bonded_neighbours_Å": {"O78": "H117 0.98, Si54 1.68, Ge81 2.10", "Ge81": "F114 1.72, F116 1.75, F111 1.77, F112 1.78, O85 2.07, O78 2.10", "O98": "H102 0.96, Si74 1.61", "F116": "Ge81 1.75", "H117": "O78 0.98"}, "bader_charges_e": {"O78": -1.46, "Ge81": 2.73, "O98": -1.47, "F116": -0.73, "H117": 0.69}, "gap_eV": {"r²SCAN+rVV10": 6.0, "HSE06-D3(BJ)": 7.28}, "dipole_e_Å": -0.65}, {"state": "the path's end", "is": "no minimum, but the point to which the atoms were dragged", "energy_eV": 0.14, "lengths_Å": {"Ge81–F116": 1.69, "O78–H117": 0.97, "F116–H117": 3.68, "Ge81–O78": 4.09, "Ge81–O98": 4.8}, "other_bonds_since_the_reactants": "Ge81–O85 parted"}, {"state": "the surface after the step", "is": "a minimum", "lengths_Å": {"O78–H117": 0.97}, "stiff_vibrations_per_cm": [3560, 3838], "bonded_neighbours_Å": {"O78": "H117 0.97, Si54 1.61", "O98": "H102 0.96, Si74 1.63", "H117": "O78 0.97"}, "bader_charges_e": {"O78": -1.52, "O98": -1.45, "H117": 0.71}, "gap_eV": {"r²SCAN+rVV10": 6.61, "HSE06-D3(BJ)": 7.64}, "band_edges_from_the_vacuum_eV": {"r²SCAN+rVV10": {"highest_filled": -8.02, "lowest_empty": -1.41}, "HSE06-D3(BJ)": {"highest_filled": -8.94, "lowest_empty": -1.31}}, "dipole_e_Å": 0.08}, {"state": "the leaving gas", "is": "a molecule of GeF₄", "lengths_Å": {"Ge81–F116": 1.69}, "bonded_neighbours_Å": {"Ge81": "F111 1.69, F116 1.69, F112 1.69, F114 1.69", "F116": "Ge81 1.69"}, "bader_charges_e": {"Ge81": 2.69, "F116": -0.67}, "homo_lumo_gap_eV": {"r²SCAN+rVV10": 8.15, "HSE06-D3(BJ)": 9.75}}]}, "structures": {"about": "Positions in Å of the reacting groups and the atoms that hold them, with the vacuum along +z. The minima and saddles are r²SCAN+rVV10's. The slab is periodic in its plane, so two bonded atoms may be printed a cell apart.", "the path's start": "Si54 4.68 0.45 11.34; Si74 3.33 -2.11 12.44; O78 5.81 0.78 12.44; Ge81 6.59 0.45 13.98; O85 8.33 0.39 12.74; O98 3.24 -1.58 13.96; H102 4.04 -1.31 14.43; F111 5.11 0.53 14.97; F112 6.53 -1.32 13.95; F114 7.72 0.66 15.25; F116 6.55 2.55 14.19; H117 5.78 2.94 13.66", "the saddle": "Si54 4.67 0.50 11.35; Si74 3.34 -2.10 12.49; O78 5.83 0.90 12.47; Ge81 6.71 0.33 14.04; O85 8.32 0.32 12.74; O98 3.22 -1.62 14.02; H102 4.00 -1.33 14.50; F111 5.23 0.52 14.99; F112 6.45 -1.39 13.85; F114 7.83 0.37 15.33; F116 6.82 2.30 13.92; H117 6.25 2.06 13.02", "the surface after the step": "Si54 4.56 0.45 11.28; Si74 3.23 -2.08 12.36; O78 5.56 0.54 12.54; O85 8.30 0.64 12.82; O98 3.34 -1.37 13.82; H102 3.14 -1.90 14.59; H117 6.48 0.84 12.52"}, "notes_on_the_results": {"doubts": ["The search met a form of the surface 0.27 eV below the one that it began from, and energies count from the lower. A state that doesn't share that form may be too high by about as much.", "The path's start lies 0.41 eV above the adsorbed complex. No path up to it was converged, so a higher saddle may lie there."]}, "run_times": ["r²SCAN+rVV10 relaxation in VASP, with the learned potential PET-MAD choosing the steps (111 atoms): 1,275 s on 16 vCPUs (AMD EPYC).", "r²SCAN+rVV10 single point in VASP, after a rough start in RPBE, 26 runs (111 to 117 atoms): 239 to 581 s each on 32 vCPUs (AMD EPYC, Intel Xeon).", "search for the lowest product with the learned potential PET-MAD and D3(BJ), 3 runs (113 to 117 atoms): 411 to 839 s each on 16 vCPUs (AMD EPYC).", "r²SCAN+rVV10 relaxation in VASP, with the learned potential PET-MAD choosing the steps, 22 runs (111 to 117 atoms): 304 to 7,142 s each on 32 vCPUs (AMD EPYC, Intel Xeon).", "r²SCAN+rVV10 relaxation of a molecule in VASP, with the learned potential PET-MAD choosing the steps, 3 runs (2 to 5 atoms): 99 to 121 s each on 8 vCPUs (AMD EPYC, Intel Xeon).", "r²SCAN+rVV10 single point of a molecule in VASP, after a rough start in RPBE, 3 runs (2 to 5 atoms): 93 to 115 s each on 8 vCPUs (AMD EPYC, Intel Xeon).", "relaxations with the learned potential PET-MAD and D3(BJ) (115 atoms): 501 s on 8 vCPUs (AMD EPYC).", "search for the step's paths with the learned potential PET-MAD and D3(BJ) (117 atoms): 6,331 s on 16 vCPUs (AMD EPYC).", "starts for a second search with the learned potential PET-MAD and D3(BJ) (117 atoms): 396 s on 8 vCPUs (AMD EPYC).", "searches for saddles and their ends with a learned potential, and not DFT (117 atoms): 31 s on one shared H100.", "single points on a second search's paths with the learned potential PET-MAD and D3(BJ) (117 atoms): 226 s on 4 vCPUs (AMD EPYC).", "r²SCAN+rVV10 search for saddles and their ends in VASP, with the learned potential PET-MAD choosing the steps (117 atoms): 12,936 s on 32 vCPUs (AMD EPYC).", "first guesses at the step's saddles with the learned potential PET-MAD and D3(BJ) (117 atoms): 296 s on 16 vCPUs (AMD EPYC).", "relaxations with a learned potential, and not DFT (112 atoms): 21 s on one shared H100.", "checks of the proposed structures with the learned potential PET-MAD and D3(BJ) (117 atoms): 44 s on 8 vCPUs (AMD EPYC).", "rev-vdW-DF2 single point in VASP, after a rough start in RPBE, 7 runs (112 to 117 atoms): 221 to 459 s each on 16 vCPUs (AMD EPYC, Intel Xeon).", "RPBE single point in VASP, after a rough start in RPBE, 7 runs (112 to 117 atoms): 167 to 408 s each on 16 vCPUs (AMD EPYC, Intel Xeon).", "HSE06-D3(BJ) single point in VASP, after a rough start in RPBE, 7 runs (112 to 117 atoms): 319 to 789 s each on 32 vCPUs (AMD EPYC).", "rev-vdW-DF2 single point of a molecule in VASP, after a rough start in RPBE, 2 runs (2 to 5 atoms): 34 to 37 s each on 8 vCPUs (AMD EPYC, Intel Xeon).", "RPBE single point of a molecule in VASP, after a rough start in RPBE, 2 runs (2 to 5 atoms): 20 to 24 s each on 8 vCPUs (AMD EPYC, Intel Xeon).", "HSE06-D3(BJ) single point of a molecule in VASP, after a rough start in RPBE, 2 runs (2 to 5 atoms): 30 to 34 s each on 8 vCPUs (AMD EPYC, Intel Xeon).", "r²SCAN+rVV10 force constants by finite differences in VASP, 6 runs (112 to 117 atoms): 3,620 to 9,388 s each on 32 vCPUs (AMD EPYC, Intel Xeon).", "r²SCAN+rVV10 force constants by finite differences in VASP, 2 runs (2 to 5 atoms): 263 to 847 s each on 8 vCPUs (AMD EPYC, Intel Xeon).", "search for adsorbed complexes with the learned potential PET-MAD and D3(BJ), 2 runs (117 atoms): 535 to 899 s each on 16 vCPUs (AMD EPYC)."]}